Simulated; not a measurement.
{"formula": "Li4Co3V(PO4)4", "space_group": "Pm", "property": "relaxed structure and formation energy", "method": {"name": "r²SCAN+U (U = 2.3 eV on Co and 1 eV on V)", "program": "dft", "known_error": "On oxides and halides with a U in our tests, it missed measured formation enthalpies by 0.03 eV per atom and volumes by 1% on average. Its competing phases and elements may have used any of our builds. Put on one zero, their energies agreed within 0.13 meV per atom in nine of ten, but about one magnetic run in fifty ended in another state."}, "notes": ["A learned potential took the relaxation's first steps, and DFT finished it. No distortion of lower symmetry was looked for, except any that an order of spins or orbitals brings, so the crystal may be unstable against one.", "The hull is built from a list of measured and predicted phases of these elements, in the same method. Most of those were relaxed by a learned potential and then loosely by DFT, which in a few left the potential's cell as it was.", "The energies of the metals with a U, and of O₂, F₂ and Cl₂, each have a shift that is fitted to measured formation enthalpies.", "A label such as Li1 counts that element's sites, in the structure's order.", "The formation energy is relative to bcc Li, Co's fitted energy, V's fitted energy, black P (measured enthalpies usually start from red P or else from white P, which lies higher) and O₂'s fitted energy.", "In our tests on oxides, the gap in r²SCAN with a U missed measured ones by 0.5 eV on average, and was about as often too wide as too narrow.", "r²SCAN+U can choose the wrong magnetic order, or give one to a crystal that really has none."], "caution": "Some of these results are doubtful; see the notes after them.", "values": {"formation_energy_eV_per_atom": -2.345, "energy_above_hull_meV_per_atom": 12, "band_gap_eV": 1.37, "gap_is_direct": false, "least_direct_gap_eV": 1.45, "density_g_per_cm3": 3.69, "volume_Å3_per_atom": 10.21, "magnetic_order": "ferrimagnetic", "kind_of_order_is_decided_in_this_method": true, "net_moment_μB_per_formula_unit": 0.0, "dimensions_of_bonding": 3, "is_polar": true, "nearest_neighbours_Å": {"P–O": 1.52, "Co–O": 2.05, "Li–O": 2.07, "V–O": 2.12}, "neighbours": {"Li1 and Li2": "6 O at 2.07 to 2.20 Å [LiO₆ octahedron, angles 71 to 109°]", "Co1, Co2 and Co3": "6 O at 2.05 to 2.21 Å [CoO₆ octahedron, angles 67 to 117°]", "V": "6 O at 2.12 to 2.19 Å [VO₆ octahedron, angles 68 to 112°]", "P1, P2, P3 and P4": "4 O at 1.52 to 1.56 Å", "O1, O2, O3, O4, O5 and O7": "1 P at 1.52 to 1.54 Å, 1 Co at 2.05 to 2.19 Å and 2 Li at 2.07 to 2.20 Å", "O6 and O8": "1 P at 1.52 to 1.54 Å, 1 V at 2.13 to 2.17 Å and 2 Li at 2.07 to 2.18 Å", "O9 and O11": "1 P at 1.56 Å, 1 Li at 2.11 to 2.18 Å, 1 V at 2.12 to 2.19 Å and 1 Co at 2.06 to 2.19 Å", "O10 and O12": "1 P at 1.56 Å, 2 Co at 2.06 to 2.21 Å and 1 Li at 2.12 to 2.16 Å"}, "shortest_distances_of_other_pairs_Å": {"Li–Li": 2.95, "Li–Co": 3.19, "Li–V": 3.23, "Co–V": 3.83, "Co–Co": 3.84}, "lowest_mixture_of_other_formulas": [{"formula": "LiCoPO4", "space_group": "Pnma", "share_of_atoms": 0.625, "formation_energy_eV_per_atom": -2.282, "structure_is_from": "the Materials Project"}, {"formula": "VPO4", "space_group": "Cmcm", "share_of_atoms": 0.214, "formation_energy_eV_per_atom": -2.574, "structure_is_from": "the Materials Project"}, {"formula": "Li3PO4", "space_group": "Pmn2_1", "share_of_atoms": 0.143, "formation_energy_eV_per_atom": -2.662, "structure_is_from": "the Materials Project"}, {"formula": "Co", "share_of_atoms": 0.018}], "energy_above_that_mixture_meV_per_atom": 12}, "structure": {"cell": {"a": 4.705, "b": 5.947, "c": 10.218, "beta": 90.05}, "sites": [["Li", "2c", 0, 0.2487, 0], ["Li", "2c", 0.5044, 0.2519, 0.4949], ["Co", "1a", 0.5227, 0, 0.7754], ["Co", "1a", 0.9813, 0, 0.2765], ["Co", "1b", 0.4811, 0.5, 0.215], ["V", "1b", 0.0209, 0.5, 0.7204], ["P", "1a", 0.0937, 0, 0.5877], ["P", "1a", 0.418, 0, 0.0901], ["P", "1b", 0.5856, 0.5, 0.9033], ["P", "1b", 0.9194, 0.5, 0.3995], ["O", "1a", 0.2123, 0, 0.447], ["O", "1a", 0.2953, 0, 0.95], ["O", "1a", 0.7415, 0, 0.0937], ["O", "1a", 0.7706, 0, 0.5938], ["O", "1b", 0.2427, 0.5, 0.3955], ["O", "1b", 0.2622, 0.5, 0.9021], ["O", "1b", 0.7109, 0.5, 0.0426], ["O", "1b", 0.7971, 0.5, 0.5393], ["O", "2c", 0.2344, 0.2048, 0.6574], ["O", "2c", 0.2806, 0.2053, 0.1609], ["O", "2c", 0.7211, 0.294, 0.8318], ["O", "2c", 0.7813, 0.2947, 0.3284]], "relaxed_in": "r²SCAN+U (U = 2.3 eV on Co and 1 eV on V)", "before_relaxation": {"source": "a calculated one from the Materials Project", "space_group": "Pm", "cell": {"a": 4.752, "b": 6.01, "c": 10.336, "beta": 90.1}, "sites": [["Li", "2c", 0, 0.2485, 0], ["Li", "2c", 0.5001, 0.2505, 0.4979], ["Co", "1a", 0.5239, 0, 0.7775], ["Co", "1a", 0.9763, 0, 0.279], ["Co", "1b", 0.4758, 0.5, 0.2183], ["V", "1b", 0.0204, 0.5, 0.7224], ["P", "1a", 0.0909, 0, 0.5908], ["P", "1a", 0.4146, 0, 0.0929], ["P", "1b", 0.5858, 0.5, 0.9062], ["P", "1b", 0.9138, 0.5, 0.4032], ["O", "1a", 0.2077, 0, 0.4503], ["O", "1a", 0.293, 0, 0.9522], ["O", "1a", 0.7374, 0, 0.0965], ["O", "1a", 0.7672, 0, 0.5964], ["O", "1b", 0.2366, 0.5, 0.3999], ["O", "1b", 0.2629, 0.5, 0.9035], ["O", "1b", 0.7091, 0.5, 0.0454], ["O", "1b", 0.7903, 0.5, 0.5427], ["O", "2c", 0.2324, 0.2033, 0.661], ["O", "2c", 0.2759, 0.2051, 0.1634], ["O", "2c", 0.7216, 0.2936, 0.8349], ["O", "2c", 0.7753, 0.2947, 0.3324]]}}, "notes_on_the_results": {"notes": ["Through its 6 O, Li1 shares edges with 2 Li, 1 Co, 1 V and 2 P, and corners with 4 Co and 2 P. Through its 6 O, Li2 shares edges with 2 Li, 2 Co and 2 P, and corners with 2 Co, 2 V and 2 P. Through its 6 O, Co1 shares edges with 2 Li and 1 P, and corners with 4 Li, 4 V and 4 P. Through their 6 O, Co2 and Co3 each share edges with 2 Li and 1 P, and corners with 4 Li, 4 Co (Co–O–Co 128 to 129°) and 4 P. Through its 6 O, V shares edges with 2 Li and 1 P, and corners with 4 Li, 4 Co and 4 P. Through its 4 O, each P shares edges with 2 Li, 0 to 1 Co and 0 to 1 V, and corners with 2 Li, 2 to 4 Co and 0 to 2 V.", "No other structure of this formula was found to lie lower.", "The lowest calculated mixture of competing phases rests on the fitted energy of Co, with which that metal's compounds are usually off by 0.1 eV for each of its atoms, and seldom by over 0.3. Alloys and other metal-rich compounds of Co are left out in r²SCAN+U, and one of them might lower the mixture.", "Occupations of the d shells' natural orbitals, out of 1 for each spin, with U = 2.3 eV on Co and 1 eV on V: Co1, majority 1.00 × 5 and minority 1.00, 0.99, 0.10 × 2, 0.04; Co2, majority 1.00 × 5 and minority 1.00, 0.99, 0.10, 0.09, 0.04; Co3, majority 1.00 × 4, 0.99 and minority 1.00, 0.99, 0.10, 0.09, 0.04; V, majority 0.99 × 2, 0.98, 0.13, 0.12 and minority 0.11 × 2, 0.04, 0.03 × 2.", "The electrons with a U may settle in several states, and this is the lowest that a search found in this cell.", "The band gap is indirect, from the zone-boundary point k = (0, 0.5, 0) to Γ. Both edges of the gap belong to the spin of the negative moments. The least direct gap within one spin lies at the zone-boundary point k = (0.5, 0.5, 0). Here k is in the reciprocal axes of the conventional cell."]}, "run_times": {"relaxation_and_ground_state": ["The learned potential PET-OMat, first guess at the structure, which DFT may not use (28 atoms): 13 s on 4 vCPUs (AMD EPYC).", "r²SCAN+U single point, 33 runs (spin-polarised): from 9 s (56 atoms, 12 k-points, light settings) to 73 s (28 atoms, 140 k-points) on 16 vCPUs, summing to 14 min.", "r²SCAN+U single point, 16 runs (28 atoms, light settings): from 38 s to 1.9 min (both of those: 24 k-points, spin-polarised) on 4 vCPUs (Intel Xeon), summing to 17 min.", "r²SCAN+U search for the lowest filling of the orbitals, 2 runs (28 atoms, 12 k-points, spin-polarised, light settings): 66 s to 8.4 min each on 4 vCPUs (Intel Xeon).", "r²SCAN+U relaxation (28 atoms, 36 k-points, spin-polarised, 6 steps): 25 s on 16 vCPUs (AMD EPYC).", "r²SCAN+U single point with band energies, 2 runs (28 atoms, 140 k-points, spin-polarised): 56 s (bands at 35 k-points) and 2.5 min (bands at 94 k-points) on 16 vCPUs (Intel Xeon).", "Together these used 6.6 vCPU-hours."]}}